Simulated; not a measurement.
{"formula": "Sr2LaSi4", "space_group": "Immm", "property": "orbital make-up of the electronic states", "method": {"name": "r²SCAN, with Löwdin's projections of the states", "program": "our DFT code", "known_error": "In our tests on 61 crystals, our DFT code and VASP agreed within 0.05 eV on a centre and 1 point on a share nine times in ten, but another choice of orbitals often changes a share by 10 to 60% of itself, and typically moves a centre by 0.1 eV, or by 0.3 for an early metal's d and 0.7 for a metal's p."}, "notes": ["Our DFT code projects the states on free atoms' orbitals, made orthogonal by Löwdin's method, and our own script averages over energy, so counts and shares are approximate.", "A shell's centre is the mean energy of the middle 80% of its filled states, over all its element's atoms, and its marks are the means around their 10% and 90% points. Its count includes its share of the bonds, so a formally empty shell has one too.", "Energies are from the Fermi level, and states are counted down to −12 eV, or −17 for La 5d and Si 3p. A shell may have gaps between its marks, so its centre is a mean and needn't be a level. Weight in a distant band can pull a mark far out, and the centre too.", "Densities of states are of both spins, and are converged to about 5%, except beside narrow peaks and in dips. Those at the Fermi level are averaged over about 0.1 eV, so beside a steep edge they take in its tail.", "The rest of the states lies in shells that aren't named, such as most elements' outer s, or in no orbital, as between the atoms. Most metals' empty p shells aren't projected on, so their neighbours' counts and shares take in part of that weight.", "The empty d shell of Sr is projected on for the shares, and not for the counts.", "The d shells of Sr and La are wide enough to take in part of the neighbours' states, so their weight in the filled states and at the Fermi level can be too high.", "The f shell of La is empty in the free atom, so its count is mixed in from other states, and its weight in the filled states and at the Fermi level depends much on the projection."], "structure": {"cell": {"a": 3.993, "b": 4.659, "c": 18.635}, "sites": [["Sr", "4i", 0, 0, 0.1828], ["La", "2b", 0, 0.5, 0.5], ["Si", "4i", 0, 0, 0.3646], ["Si", "4j", 0.5, 0, 0.4364]], "relaxed_in": "r²SCAN", "starting_structure": "a calculated one from the Alexandria database"}, "values": {"filled_shells": {"La 5d": {"electrons_per_atom": 2.3, "centre_eV": -2.26, "lower_mark_eV": -7.8, "upper_mark_eV": -0.3}, "La 4f": {"electrons_per_atom": 0.2, "centre_eV": -1.37, "lower_mark_eV": -5.3, "upper_mark_eV": -0.1}, "Si 3p": {"electrons_per_atom": 3.2, "centre_eV": -3.29, "lower_mark_eV": -7.4, "upper_mark_eV": -1.1}}, "states_at_the_fermi_level_per_eV_per_atom": 0.48, "mean_states_per_eV_per_atom_in_ranges_from_the_fermi_level": {"−1.5 to 0 eV": 0.36, "−0.3 to 0 eV": 0.5, "0 to 0.3 eV": 0.5, "0 to 1.5 eV": 0.56}, "shares_at_the_fermi_level_percent": {"Sr 4d": 32, "Si 3p": 30, "La 5d": 17, "La 4f": 5, "the rest": 16}, "states_at_the_fermi_level_per_eV_per_atom_of_its_element": {"Sr 4d": 0.53, "La 5d": 0.56, "La 4f": 0.17, "Si 3p": 0.25}}, "ground_state": {"method": "r²SCAN", "program": "our DFT code", "energy_above_hull_meV_per_atom": 21, "magnetic_order": "none"}, "notes_on_the_results": {"notes": ["Within 1.5 eV of the Fermi level the density of states, per eV and atom and averaged over about 0.1 eV, is highest (0.95) at the upper end of that range. Within 1.5 eV of the Fermi level it is lowest (0.21) at −0.90 eV."]}, "run_times": {"this_property": ["Our DFT code, r²SCAN single point with density of states, 2 runs (7 atoms, 9×9×9 k-mesh, 17×17×17 k-mesh for the density of states): 28 to 29 s each on 16 vCPUs (AMD EPYC).", "Of these, the runs added for the analysis of the shells (methods run: r²SCAN) used 7.5 vCPU-minutes.", "Of these, the runs added for the analysis of the Fermi level (methods run: r²SCAN) used 7.7 vCPU-minutes.", "A calculation may also rest on runs that weren't added for it."]}}